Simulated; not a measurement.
{"formula": "La2OSeF2", "space_group": "R-3m", "property": "point defect", "of": {"defect": "Se on O's site"}, "method": {"name": "r²SCAN supercell at one k-point, searched from several starting structures in PBEsol, corrected for its size, and set against HSE06's band edges", "program": "VASP 6.6.1, with our DFT code for the band edges and the permittivity, and pydefect 0.10.1 for the correction", "known_error": "This sort of defect wasn't checked systematically, but donors' levels deeper than 0.1 eV were 0.4 eV from measured ones on average, and anion vacancies' 0.6 eV; formation energies were 0.5 eV off for Schottky and Frenkel pairs, nearly all in halides, and a like calculation of neutral oxygen vacancies was 0.8 eV off."}, "notes": ["Charges from +2 to −2 were calculated, in a supercell of 84 atoms whose images lie 11.0 Å apart. There, at one mean-value k-point, away from Γ, VASP relaxed 17 defect structures with PBEsol, and then, with r²SCAN, the best at each charge that the defect held. A relaxation stops, often at its first step in the second functional, once it is predicted to gain under 4 meV more in the first or 8 meV in the second, and that gain is counted. One that runs out of steps may have up to 50 meV left. The size correction (after Kumagai and Oba) uses a static permittivity of 15.7 to 15.9 by axis.", "An electron that might trap itself beside it wasn't sought. Only the nearest neighbours are listed, so longer bonds may be left out.", "The remaining notes are on the crystal's structure and ground state.", "The gap in r²SCAN is typically 20 to 30% too narrow, by our tests."], "caution": "Some of these results are doubtful; see the notes after them.", "structure": {"cell": {"a": 4.154, "c": 44.643}, "sites": [["La", "6c", 0, 0, 0.1332], ["La", "6c", 0, 0, 0.2934], ["O", "6c", 0, 0, 0.1862], ["Se", "6c", 0, 0, 0.4207], ["F", "6c", 0, 0, 0.0358], ["F", "6c", 0, 0, 0.348]], "relaxed_in": "r²SCAN", "starting_structure": "a calculated one from the Open Quantum Materials Database"}, "values": {"stable_charges": null, "transition_levels": null, "formation_energy_with_fermi_level_at_valence_band_top_eV": null, "formation_energy_with_fermi_level_in_mid_gap_eV": null}, "ground_state": {"method": "r²SCAN", "program": "our DFT code", "energy_above_hull_meV_per_atom": 16, "magnetic_order": "none"}, "notes_on_the_results": {"notes": ["The band edges are HSE06's, by our DFT code, 3.8 eV apart. Aligned by the mean electrostatic potential, HSE06's valence-band top lies 0.31 eV below r²SCAN's, and its conduction-band bottom 0.37 eV above r²SCAN's, whose gap is 3.08 eV with the supercell's settings. Unless it is said below, a deep level stays put while those edges move, so its depth changes by that edge's shift.", "The defect's levels aren't settled, since at a charge of +2 a run didn't finish or didn't settle.", "The study goes on without counting those runs of the defect, so none of the numbers below is settled. As the Fermi level rises through the gap, the defect's charge goes from +2 to +1, then 0, then −1, then −2. (+2/+1) isn't settled: it comes out 0.35 eV above the valence-band top and 3.41 eV below the conduction-band bottom, but would move towards the trapped hole's level by as much as that one is too deep. The crossing (+2/0) doesn't depend on that, and lies 0.52 eV above the valence-band top. (+1/0) lies 0.69 eV above the valence-band top and 3.07 eV below the conduction-band bottom: its hole traps itself on a pair of Se that were 3.53 Å apart. That comes from the closed shell's own orbital, counted from the band edge, which avoids the self-interaction that spreads such a carrier. This level moves with that edge, so HSE06's shift is no part of its depth. This study doesn't try the perfect crystal, which may trap a hole as deeply by itself. (0/−1) lies 3.23 eV above the valence-band top and 0.53 eV below the conduction-band bottom. (−1/−2) lies 3.63 eV above the valence-band top and 0.13 eV below the conduction-band bottom. But one of the defect's orbitals is on the border between those that move with their band edge and those that don't, which leaves its level (−1/−2) unsettled.", "At a charge of 0, it has 4 La at 2.78 Å and 3 O at 3.19 Å, where O had 4 La at 2.37 to 2.48 Å and 3 O at 2.97 Å. At a charge of −1, with one unpaired electron and 71% of the atoms' spin on six La, it has 4 La at 2.77 to 2.80 Å and 3 O at 3.14 to 3.23 Å, where O had 4 La at 2.37 to 2.48 Å and 3 O at 2.97 Å. At a charge of +2, it has 1 Se at 2.37 Å and 2 La at 2.78 Å, where O had 4 La at 2.37 to 2.48 Å (of which 2 La are now 3.01 to 3.06 Å away), and lies 0.7 Å off the site. At a charge of −2, it has 4 La at 2.76 to 2.80 Å and 3 O at 3.13 to 3.26 Å, where O had 4 La at 2.37 to 2.48 Å and 3 O at 2.97 Å, and lies 0.3 Å off the site. At a charge of +1 the defect has the trapped hole. It is shared by two Se, which close from 3.53 to 3.04 Å and hold 40% and 30% of its orbital.", "Formation energy, not settled: 1.77 eV with the Fermi level in mid-gap (0.73 eV at the valence-band top and 1.10 eV at the conduction-band bottom), under the conditions of growth that favour the defect most, with chemical potentials, counted from the elements at 0 K, of −0.46 eV for Se and −2.96 eV for O, in equilibrium with solid La₂SeF₄ (structure by analogy), solid La₂O₂Se from the Materials Project and solid LaSeF from the Materials Project. Under the conditions that favour it least, it costs 0.14 eV more. These energies put the crystal 2 meV per atom above its competing phases of other formulas, which is within the functional's error, so it is taken as level with them, which narrows the chemical potentials' range or fixes them.", "At a charge of +1 the defect can capture an electron from the conduction-band bottom, which frees 3.07 eV. Its luminescence isn't settled, since its levels aren't, so these numbers are only for information. The atoms then move, by 5.0 amu^½ Å in mass-weighted distance, and give 0.87 eV to phonons, so the emission peaks at 2.20 eV. Of that relaxation, 0.20 eV is the correction for the cell's size, mostly for the ions' polarisation beyond it. The motion and its forces are only those within the cell. By the forces that set off that motion, the phonons' mean energy is 28 meV, and so the Huang–Rhys factor is 31. That makes the band 0.37 eV wide at half its height in the cold, and 0.52 eV at 300 K. The two states' parabolas cross 1.4 eV up, which is the classical barrier to capture without light. Any error in HSE06's gap passes into these energies.", "At a charge of +2 at least one starting structure didn't settle, or rearranged the whole cell, and is left out. Much of the conduction-band bottom lies on La, whose 4f levels r²SCAN misplaces, so the defect's levels are less sure than usual. That near the conduction-band bottom, and at so high a charge, (−1/−2) may not lie in the gap at all, given the error of the correction for the cell's size.", "The remaining notes are on the crystal's structure and ground state.", "The crystal lies 16 meV per atom above another structure of this formula, one from OQMD in space group P6_3/m."]}, "run_times": {"this_property": ["Our DFT code, r²SCAN single point (12 atoms, 49 k-points): 5 s on 4 vCPUs (AMD EPYC).", "Our DFT code, HSE06 single point with band energies (12 atoms, 25 k-points, bands at 3 k-points): 45 s on 16 vCPUs (AMD EPYC).", "Our DFT code, r²SCAN single point with band energies (12 atoms, 100 k-points, bands at 4 k-points): 11 s on 4 vCPUs (AMD EPYC).", "Our DFT code, r²SCAN DFPT Γ-point phonons, permittivity and Born charges with their ground state (12 atoms, 49 k-points, further k-points of its own for the field's response): 29 s on 16 vCPUs (AMD EPYC).", "pydefect, finite-size charge corrections, 23 runs: 2 to 5 s each on 4 vCPUs, summing to 61 s.", "Its runs, timed or not, include those on the perfect crystal, and any on an element, but not those behind its hull of competing phases."]}}